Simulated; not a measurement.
{"formula": "La6Ru3Bi", "space_group": "P2_1/m", "property": "Bader charges", "method": {"name": "r²SCAN, with Bader's analysis of the density", "program": "our DFT code", "known_error": "In our tests on over 100 crystals, our DFT code's and VASP's mean charges of an element differed by 0.01 e in the median, and by about 0.3 e at most, in perchlorates, where our DFT code's match a calculation with all the electrons."}, "notes": ["Sites are numbered by element in the order of the structure's list, and are given only where an element's atoms differ by 0.05 e or more.", "A Bader charge is not an oxidation state: in a salt it's usually smaller, and in an alloy it also counts how the atoms share the space.", "Our own script averages the atoms' charges, and gives any maximum of the density on a bond between two like atoms of a non-metal or metalloid to those atoms.", "Electrons between the atoms, as in an electride, count as an atom's unless the density has a maximum there.", "The values leave out spin–orbit coupling."], "values": {"mean_charges_e": {"La": 1.15, "Ru": -1.79, "Bi": -1.55}, "charges_of_unlike_sites_e": {"La1": 0.99, "La2": 1.13, "La3": 1.36, "La4": 1.19, "La5": 1.05, "La6": 1.19, "Ru1": -1.82, "Ru2": -1.74, "Ru3": -1.79}, "mean_basin_volumes_Å3": {"La": 26.3, "Ru": 32.6, "Bi": 45.6}}, "structure": {"cell": {"a": 12.002, "b": 4.436, "c": 11.888, "beta": 107.73}, "sites": [["La", "2e", 0.034, 0.25, 0.3956], ["La", "2e", 0.1057, 0.25, 0.9434], ["La", "2e", 0.3607, 0.25, 0.5585], ["La", "2e", 0.5701, 0.25, 0.9125], ["La", "2e", 0.7321, 0.25, 0.2306], ["La", "2e", 0.7977, 0.25, 0.7272], ["Ru", "2e", 0.0089, 0.25, 0.1706], ["Ru", "2e", 0.348, 0.25, 0.8811], ["Ru", "2e", 0.813, 0.25, 0.5036], ["Bi", "2e", 0.4274, 0.25, 0.3042]], "relaxed_in": "r²SCAN", "starting_structure": "a calculated one from the Alexandria database"}, "ground_state": {"method": "r²SCAN", "program": "our DFT code", "energy_above_hull_meV_per_atom": 66, "magnetic_order": "none"}, "notes_on_the_results": {"notes": ["The remaining notes are on the crystal's structure and ground state.", "Started from a learned potential's guess instead, DFT relaxes the crystal into another form, with space group P2_1/m and 29.87 Å³ per atom, which is 4 meV per atom lower."]}, "run_times": {"this_property": ["Our DFT code, r²SCAN single point with Bader charges (20 atoms, 144 k-points): 57 s on 16 vCPUs (Intel Xeon)."]}}